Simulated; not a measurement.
{"formula": "ScFeSi", "space_group": "Pnma", "property": "electric field gradients and quadrupole couplings", "method": {"name": "r²SCAN", "program": "dft", "known_error": "In our tests on 74 crystals, none a known magnet or with a U, 83 quadrupole couplings lay typically 10% from the measured ones, but small ones can be far off, and in four salts with nearly degenerate d orbitals Fe's Mössbauer splittings were mostly 1.6 to 3 times too large."}, "notes": ["The gradients are for atoms at rest. Vzz is the tensor's principal value of largest size. A coupling is the size of eQVzz/h, for the isotope's tabulated quadrupole moment Q (Stone, IAEA, INDC(NDS)-0833, 2021).", "The remaining notes are on the crystal's structure and ground state.", "r²SCAN can give a metal moments that are too large, or that the real one lacks, and can choose the wrong order."], "caution": "Some of these results are doubtful; see the notes after them.", "values": {"sites": {"Sc": {"Vzz_1e21_V_per_m2": -0.74, "asymmetry": 0.68, "isotope": "45Sc", "quadrupole_coupling_size_MHz": 3.94, "highest_NQR_line_MHz": 0.803}, "Fe": {"Vzz_1e21_V_per_m2": 2.58, "asymmetry": 0.53}, "Si": {"Vzz_1e21_V_per_m2": -0.35, "asymmetry": 0.89}}}, "structure": {"cell": {"a": 6.606, "b": 3.662, "c": 7.627}, "sites": [["Sc", "4c", -0.0316, 0.25, 0.1769], ["Fe", "4c", 0.3676, 0.25, 0.9407], ["Si", "4c", 0.2305, 0.25, 0.6249]], "relaxed_in": "r²SCAN", "starting_structure": "a calculated one from the Materials Project"}, "ground_state": {"method": "r²SCAN", "program": "dft", "energy_above_hull_meV_per_atom": 0, "magnetic_order": "antiferromagnetic"}, "notes_on_the_results": {"notes": ["At Fe and Si, a coarser mesh of k-points may change the gradient by up to a quarter, or by 0.04 × 10²¹ V/m² where it is small.", "The gradients are those of the magnetic state, whose order, uneven filling of the orbitals or slight distortion can give a site a gradient or an asymmetry that the structure's symmetry forbids. Where it makes a site's atoms differ, the largest is given. Vzz runs from +2.24 to +2.58 at Fe and from −0.35 to +0.22 at Si. An NQR line leaves out the hyperfine field of that order, which would split it.", "Where the asymmetry is near 1, Vzz's sign and axis say little.", "The remaining notes are on the crystal's structure and ground state.", "The crystal's relaxation moved far from the starting structure.", "In its magnetic order, a distortion shifts atoms by up to 0.02 Å, which is averaged out in the structure that is given."]}, "run_times": {"this_property": ["r²SCAN single point with electric field gradients, 2 runs (24 atoms, spin-polarised): 52 s (240 k-points) and 1.8 min (500 k-points) on 16 vCPUs (AMD EPYC)."]}}